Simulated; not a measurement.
{"film": "amorphous InGaZnO₄ (cooled at 270 K/ps)", "defect": "one added H", "method": "Plane-wave PAW DFT in VASP 6.6.1, with the potentials In_d, Ga_d_GW, Zn, O and H, at 450 eV, in a periodic amorphous cell of about 72 metal atoms, made self-consistent at the one k-point (¼, ¼, ¼). Each run begins with a rough one in PBEsol, which in a charged cell gives a BRMIX warning, as it starts from neutral atoms. Every run is a single point at a structure that r²SCAN relaxed in our DFT code, in a cell that a learned potential had quenched. A defect's structure is a minimum from a search about one site. It needn't be the lowest there, nor its charge the stable one. The cell has one defect for about 100 O, and a uniform background cancels any charge. Its O are matched to the perfect film's by the least movement, which also names any vacant site, and a distance from the defect is from the nearest of that site and its H. r²SCAN and LAK are meta-GGAs, and HSE06 is a screened hybrid. A shift is a core electron's binding energy, as XPS sees it, less its element's mean in the perfect cell. An initial-state shift has no hole, and is that of the depth of r²SCAN's 1s level, for the metals too. A shift with the hole comes from the cost in total energy of taking an electron from one atom's O 1s, In 3d, Ga 2p or Zn 2p shell and out of the cell, while the valence electrons relax, without spin, and the atoms and the other core electrons are held. That cost less the 1s level's depth is set against its mean over eight O, or two atoms of that metal, drawn at random from the perfect cell, and the difference is added to the initial-state shift. A defect's cell is aligned with the perfect one on the levels of the half of the atoms that lie furthest from the defect. The atoms described are any hydroxyl's O, the nearest metal to any H on metal and, where electrons are trapped, the nearby metal or pair of metals whose spheres gain most s electrons in r²SCAN. Beside an H, those must also match the metals that hold the electrons in our DFT code. If that leaves no O or no metal, the most changed one is added, which is that within 4 Å whose 1s level the defect moves most, up or down. In, Ga and Zn count as bonded to O within 2.65, 2.35 and 2.5 Å, and to H within 2.45, 2.2 and 2.25, and H to O within 1.3.", "film's_making": "The film is modelled by 8 cubic, periodic and stoichiometric cells of 168 atoms, with no surface and no hydrogen of their own. A learned potential cooled each from a melt, at 270 K/ps from 1,900 to 700 K, at no pressure. r²SCAN relaxed the cells to zero pressure, though a cube keeps a shear stress of about 1 GPa, and aged them: it put a vacancy (neutral, and +2) or a proton at each O, or a hydride beside each metal atom, relaxed, undid that and relaxed again, and kept any form that was over 0.04 eV lower with no O–O or metal–metal bond. A wider search can still find lower ones. A sputtered or ALD film isn't made so, and its structure may differ.", "known_errors": "An initial-state shift can have the wrong sign beside a defect: in our first 450 or so defects, r²SCAN's hole added 0.4 to 1.0 eV at a hydroxyl, and took 0.3 to 1.0 eV from a metal with trapped electrons, 0.2 ± 0.1 from a hydride's metal and 0.1 ± 0.2 from an O beside a vacancy. Beside a charged defect that was alone, with no free carriers, the shifts would be roughly 0.2 eV higher for each positive charge and lower for each negative one, which can be 100% of them, and that isn't added. The few drawn atoms leave the zero of the shifts with a hole unsure by about 0.04 eV, or 8% of a shift of 0.5 eV. In five defects' cells, a cutoff of 600 eV or four k-points moved r²SCAN's shifts by at most 0.01 eV, or 2% of their mean size. Between gases, such shifts were within about 5% of those of PySCF with all electrons, though each metal had only two or three gases. No larger cell was tried, and no second code has repeated a film.", "lab_check": "Against hydroxyls' measured O 1s shifts in eight crystalline hydroxides and oxyhydroxides, r²SCAN's were 14% (0.16 eV) off on average, mostly too small, which passes our bar of 25%. LAK's and HSE06's were 12% off. In amorphous InGaZnO₄, ZnGa₂O₄ and ZnAl₂O₄, seven separations of O 1s from a metal's line, less the same in that metal's own oxide, were 92% (0.23 eV) off in r²SCAN, which misses that bar, though the sources themselves scatter by 0.1 to 0.3 eV. The shifts of metal–metal bonds in GaSe and InSe had the right sign and were 33% too small, but are too few for a test. No shift at a vacancy or a hydride was checked.", "series": "XPS shifts: added H atoms in amorphous InGaZnO₄ (cooled at 270 K/ps)", "cell": {"name": "cell 6, site 100", "atoms_with_no_defect": "In24 Ga24 Zn24 O96", "side_Å": 12.91, "film's_density_g/cm³": 5.75}, "charge": "+1", "hydrogen_is": "a hydroxyl", "atoms_within_4_Å_of_the_defect_or_described_below,_by_their_numbers_in_this_cell,_xyz_in_Å": "H 168: 0.00 0.00 0.00; O 122: 0.69 -0.07 0.68; O 155: -1.17 -1.88 -0.40; O 137: -1.91 0.17 1.29; In 3: 0.50 -2.31 0.79; Zn 64: 0.42 2.36 0.73; O 100: 1.65 1.83 -0.85; Zn 55: -0.48 0.09 2.61; Zn 50: -1.40 -0.86 -2.10; In 7: 2.70 -0.07 -0.11; O 109: 1.64 -0.61 -2.16; Ga 37: -2.73 -1.16 0.29; O 107: -0.90 0.86 -2.73; In 9: 1.12 1.28 -2.92; O 164: 0.32 -1.67 2.93; Ga 25: -2.58 1.85 1.28; O 93: 0.29 1.94 2.84; O 110: -1.42 3.10 0.58; O 147: 2.67 -1.87 1.35; O 154: -3.27 -0.59 -1.38; O 91: 1.37 -3.35 -0.91; O 97: 3.23 1.11 1.65", "about_this_form": ["A wider search in r²SCAN has since found a lower form at this site and charge."], "atoms": [{"line": "O 1s of atom 122", "is": "a hydroxyl's O", "neighbours_(and_how_many_O_each_metal_has)": "In at 2.16 Å (6 O), In at 2.25 Å (6 O), Zn at 2.26 Å (5 O), Zn at 2.45 Å (5 O); H at 0.969 Å", "from_the_defect_Å": 0.97, "in_the_perfect_film": "Zn at 2.06 Å (5 O), In at 2.10 Å (6 O), Zn at 2.12 Å (5 O), In at 2.21 Å (6 O)", "moved_from_there_Å": 0.14, "initial-state_shift_in_r²SCAN_eV": 0.9, "of_which_the_change_from_the_perfect_film_eV": 1.48, "shift_with_the_hole_eV": {"r²SCAN": 1.45, "LAK": 1.57, "HSE06": 1.49}}, {"line": "Zn 2p of atom 64", "is": "the most changed metal within 4 Å", "neighbours": "O at 1.98, 2.03, 2.07, 2.16 and 2.45 Å; nearest metal Ga at 2.91 Å", "from_the_defect_Å": 2.51, "in_the_perfect_film": "O at 2.00, 2.03, 2.06, 2.19 and 2.43 Å; nearest metal Zn at 2.92 Å", "moved_from_there_Å": 0.38, "initial-state_shift_in_r²SCAN_eV": 0.67, "of_which_the_change_from_the_perfect_film_eV": 0.33, "shift_with_the_hole_eV": {"r²SCAN": 0.78, "LAK": 0.88, "HSE06": 0.83}}], "other_atoms_within_4_Å": {"columns": "the atom (and its neighbours), its distance from the defect in Å, its initial-state shift in r²SCAN, and the change in that from the perfect film, in eV", "rows": ["O 155 (InGaZn) 2.25 -0.40 0.01", "O 137 (Ga2Zn) 2.31 -0.08 0.16", "In 3 (6 O) 2.49 0.20 0.13", "O 100 (In2GaZn) 2.60 0.25 0.27", "Zn 55 (5 O) 2.66 -0.11 0.26", "Zn 50 (4 O) 2.67 0.09 0.03", "In 7 (6 O) 2.70 0.59 0.30", "O 109 (In3Zn) 2.78 -0.07 0.20", "Ga 37 (4 O) 2.98 -0.16 0.11", "O 107 (InGaZn) 3.00 0.00 0.06", "In 9 (5 O) 3.38 -0.18 0.12", "O 164 (In2Zn2) 3.39 0.18 0.17", "Ga 25 (4 O) 3.42 -0.14 0.08", "O 93 (GaZn3) 3.45 0.75 0.47", "O 110 (Ga2Zn2) 3.45 0.49 0.10", "O 147 (In3Zn) 3.53 0.62 0.19", "O 154 (Ga2Zn) 3.60 -0.48 0.09", "O 91 (In2Ga) 3.73 0.20 0.09", "O 97 (InGaZn) 3.79 0.14 0.19"]}, "initial-state_shifts_in_r²SCAN_of_the_cell's_95_O_other_than_a_hydroxyl's": {"mean_change_from_the_perfect_film_of_the_12_within_4_Å_eV": 0.17, "greatest_eV": {"here": 0.86, "at_the_same_sites_in_the_perfect_film": 0.85}, "number_over_+0.8_eV": {"here": 1, "at_the_same_sites_in_the_perfect_film": 1}}, "rough_addition_to_the_shifts_beside_the_defect_if_it_were_alone,_with_no_background_or_free_carriers,_as_a_point_charge_in_the_film's_calculated_static_permittivity_eV": 0.21, "mean_seconds_for_one_hole_on_16_vCPUs,_with_the_last_two_starting_from_r²SCAN's_orbitals": {"the start in PBEsol": 308, "r²SCAN": 517, "LAK": 561, "HSE06": 3132}, "run_times": ["r²SCAN ground state, with core levels and field gradients, in VASP, 2 runs (168 to 169 atoms): 560 to 670 s each on 16 vCPUs (Intel Xeon).", "single points with a core hole in r²SCAN, then LAK, then HSE06, in VASP, 2 runs (169 atoms): 4,035 to 5,004 s each on 16 vCPUs (AMD EPYC, Intel Xeon).", "LAK ground state, with core levels and field gradients, in VASP (169 atoms): 664 s on 16 vCPUs (Intel Xeon).", "HSE06 ground state, with core levels and field gradients, in VASP (169 atoms): 3,273 s on 16 vCPUs (Intel Xeon)."]}